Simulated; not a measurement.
{"formula": "La3Cu3Sb4", "space_group": "I-43d", "property": "point defect", "of": {"defect": "interstitial H"}, "method": {"name": "DD-RSH-CAM supercell at one k-point, with the atoms held where r²SCAN left them after a search in PBEsol, and corrected for its size", "program": "VASP 6.6.1, with our DFT code for the band gap and the permittivities, and pydefect 0.10.1 for the correction", "known_error": "Hydrogen's levels were 0.13 eV from measured ones on average in eight semiconductors."}, "notes": ["Those differ slightly, which adds to the error of any difference between the runs, and can by itself fail a check.", "Charges from +1 to −1 were calculated, in a supercell of 60 atoms whose images lie 9.9 Å apart. There, at one mean-value k-point, away from Γ, VASP relaxed eleven defect structures with PBEsol, and then, with r²SCAN, the best at each charge that the defect held. A relaxation stops, often at its first step in the second functional, once it is predicted to gain under 4 meV more in the first or 8 meV in the second, and that gain is counted. One that runs out of steps may have up to 50 meV left. The size correction (after Kumagai and Oba) uses a static permittivity of 25, from our DFT code's perturbation theory with r²SCAN. That functional gives this crystal a direct gap of only 0.43 eV, so the permittivity is a rough one, from a coarse k-mesh that avoids the points of high symmetry.", "Only its likeliest places were calculated, so a lower one may have been missed. Only the nearest neighbours are listed, so longer bonds may be left out.", "A shallow level's depth isn't the hybrid's own, since the model takes its mass and permittivity from the study in r²SCAN."], "caution": "Some of these results are doubtful; see the notes after them.", "values": {"host_band_gap_eV": 0.32, "stable_charges": [1, 0], "transition_levels": [{"charges": "+1/0", "above_valence_band_eV": 0.32, "below_conduction_band_eV": 0.0, "kind": "shallow donor"}]}, "structure": {"cell": {"a": 9.888}, "sites": [["La", "12a", 0.375, 0, 0.25], ["Cu", "12b", 0.875, 0, 0.25], ["Sb", "16c", 0.0779, 0.0779, 0.0779]], "relaxed_in": "r²SCAN", "starting_structure": "a calculated one from the Materials Project"}, "ground_state": {"method": "r²SCAN", "program": "our DFT code", "energy_above_hull_meV_per_atom": 0, "magnetic_order": "none"}, "notes_on_the_results": {"notes": ["VASP then ran DD-RSH-CAM on three of the defect's structures and on the perfect cell, with the atoms held. Those are the states that were stable in r²SCAN or might become so, and the hybrid hasn't tested any other charge. The valence-band top is the perfect cell's highest level, moved by r²SCAN's step from its k-point to the true top, and the gap of 0.3 eV is DD-RSH-CAM's by our DFT code. These values leave out spin–orbit coupling, which narrows the ground state's gap by 0.10 eV. DD-RSH-CAM's share of exact exchange falls from 100% at short range to 5% at long range, which is the inverse of the crystal's electronic permittivity, and is half way between at 0.4 Å. In our tests DD-RSH-CAM gives Cu₂O its measured gap, but makes those of CuCl, CuBr and CuI 0.5 to 0.8 eV too wide.", "As the Fermi level rises through the gap, the defect's charge goes from +1 to 0. (+1/0) is shallow: no deeper state of its electron was found, and a hydrogen-like model with a calculated band mass of 0.29 free-electron masses binds it by under 0.01 eV. No negative state was found to be stable in the gap (though the crossing (+1/−1) lies only 0.28 eV inside the conduction band).", "Counting from the valence-band top, the study from r²SCAN's energies, in HSE06's gap of 0.5 eV, has (+1/0) shallow, under 0.01 eV from the conduction-band bottom by a hydrogen-like model.", "At a charge of +1, it has 1 Sb at 1.85 Å.", "Much of the conduction-band bottom lies on La, whose 4f levels r²SCAN misplaces, so the defect's levels are less sure than usual.", "The remaining notes are on the crystal's structure and ground state.", "The ground state's band edges weren't searched for again with spin–orbit coupling, so its gap with that may be too wide.", "In r²SCAN, a gap as narrow as this crystal's is often half the real one, or less."]}, "run_times": {"this_property": ["Our DFT code, r²SCAN DFPT permittivity and Born charges with their ground state (20 atoms, 5×5×5 k-mesh, further k-points of its own for the field's response): 5.9 min on 4 vCPUs (Intel Xeon 6975P-C).", "Our DFT code, RPA@r²SCAN dielectric matrix at one q-point with its ground state (20 atoms, 1 k-point, 2,017 empty bands, 150 eV screening cutoff): 98 s on 16 vCPUs (Intel Xeon).", "Our DFT code, DD-RSH-CAM single point (20 atoms, 32 k-points): 2.9 min on 16 vCPUs (Intel Xeon).", "Our DFT code, DD-RSH-CAM's screened stand-in single point with band energies (20 atoms, 32 k-points, bands at 1 k-point): 4.1 min on 16 vCPUs (AMD EPYC).", "Our DFT code, r²SCAN single point (20 atoms, 3×3×3 k-mesh): 12 s on 4 vCPUs (Intel Xeon 6975P-C).", "Our DFT code, HSE06 single point with band energies (20 atoms, 32 k-points, bands at 1 k-point): 5.2 min on 16 vCPUs (Intel Xeon).", "Our DFT code, r²SCAN single point with band energies (20 atoms, 4×4×4 k-mesh, bands at 4 k-points): 39 s on 4 vCPUs (Intel Xeon).", "Our DFT code, r²SCAN DFPT permittivity and Born charges with their ground state (20 atoms, 3×3×3 k-mesh): 15 min on 16 vCPUs (Intel Xeon).", "Our DFT code, r²SCAN DFPT Γ-point phonons with their ground state (20 atoms, 3×3×3 k-mesh): 24 min on 16 vCPUs (AMD EPYC).", "pydefect, finite-size charge corrections, 13 runs: 2 to 3 s each on 4 vCPUs (AMD EPYC), summing to 29 s.", "Its runs, timed or not, include those on the perfect crystal, and the semilocal search for the defect's structures."]}}